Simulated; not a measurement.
{"formula": "CsLiUCl6", "space_group": "P312", "property": "refractive index and optical absorption", "method": {"name": "r²SCAN+U by independent particles, moved to HSE06's gap, without excitons, local fields, phonons or spin–orbit coupling", "program": "dft", "known_error": "We have no test on magnets, and in our tests on 54 other crystals with direct gaps over 1.2 eV, it missed the refractive index measured below the gap by 3% on average."}, "notes": ["In a magnet one shift for all transitions is crude, and those within an ion's own shell, which colour many such crystals, are missing. With uranium, spin–orbit coupling could lower the edge by anything from almost nothing to about 1.2 eV, and no value from this spectrum is corrected for that. If p, d or f levels of uranium form a band edge, spin–orbit coupling mixes them, which can brighten a weak or forbidden transition, though not one that parity forbids, and can shrink the spread between polarisations. r²SCAN+U misplaces the f levels of uranium, so the transitions from or to them are unreliable.", "Spin–orbit coupling, which is left out, splits a partly filled f shell, and may change the gap and this spectrum markedly.", "The onsets share the error of HSE06's gap. We have no test on such magnets, and in our tests on four magnetic dioxides of actinides HSE06 missed the measured gap by 0.3 eV on average.", "Coordinates of k are in the reciprocal axes of the conventional cell.", "The remaining notes are on the crystal's structure and ground state.", "The ground state's moments on uranium are the spins alone, without the orbital moments that spin–orbit coupling brings. The real moments on uranium, and their order, may be quite different, or they may vanish.", "In our tests on UO₂, CeO₂ and CeF₃, the gap in r²SCAN+U was about 1 to 3 eV too narrow (against the measured gaps in Chen and Kaltsoyannis, J. Phys. Chem. C 126, 11426, 2022; Lukens et al., Chemical Science, 2023; and Itoh et al., Journal of Luminescence, 2009).", "With spin–orbit coupling a gap in r²SCAN+U is usually too narrow, so it needn't be nearer the real one than the gap without.", "r²SCAN+U can choose the wrong magnetic order, or give one to a crystal that really has none."], "caution": "Some of these results are doubtful; see the notes after them.", "structure": {"cell": {"a": 6.77, "c": 7.887}, "sites": [["Cs", "1a", 0, 0, 0], ["Li", "1d", "1/3", "2/3", 0.5], ["U", "1f", "2/3", "1/3", 0.5], ["Cl", "6l", 0.3693, -0.0033, 0.3076]], "relaxed_in": "r²SCAN+U (U = 1 eV on uranium)", "starting_structure": "a calculated one from the Alexandria database"}, "values": {"refractive_index_at_long_wavelengths": 1.62, "electronic_permittivity": 2.64, "refractive_index_at_589_nm": 1.65, "refractive_index_at_589_nm_by_polarisation": {"across c": 1.65, "along c": 1.64}, "birefringence_at_long_wavelengths": 0.008, "birefringence_at_589_nm": 0.01, "abbe_number": 35, "onset_of_direct_absorption_at_1_per_μm_eV": 3.32, "onset_above_band_gap_eV": 0.03, "onset_of_direct_absorption_at_10_per_μm_eV": 4.88, "direct_absorption_at_589_nm_per_μm": 0, "efficiency_of_an_ideal_solar_cell_0.5_μm_thick_by_direct_absorption_percent": 0.5}, "ground_state": {"method": "r²SCAN+U", "program": "dft", "energy_above_hull_meV_per_atom": 18, "magnetic_order": "ferromagnetic", "kind_of_order_is_decided_in_this_method": false}, "notes_on_the_results": {"notes": ["Every transition is moved up by 1.39 eV, which makes the least direct gap 3.30 eV, as in HSE06. That is also its band gap.", "The transition across r²SCAN+U's least direct gap, at a point near k = (0.33, 0.33, 0.08), is forbidden or nearly so: its Kane energy 2|p|²/m is under 0.01 eV. No transition at that point up to 3.0 eV higher has a mean Kane energy of 1 eV.", "Some polarisation reaches 1 per μm at 3.31 eV, but from 3.37 to 4.81 eV none does, and only at 4.82 eV do they all. By axis, it is first reached at 3.31 eV across c and 4.82 eV along c. In between, the strongest absorption falls back to 0.00 per μm, at 3.65 eV.", "Up to 10 eV, the mean ε₂, smoothed by 0.1 eV, has 6 peaks, of which the lowest in energy and the most prominent are 0.48 at 4.9 eV, 1.5 at 5.9 eV, 1.2 at 6.8 eV and 3.0 at 8.0 eV.", "A weaker band lies below the main absorption, and the onset at 1 per μm may be either's.", "The remaining notes are on the crystal's structure and ground state.", "The magnetic order is undecided, since the lowest states are too close to rank with confidence."]}, "run_times": {"this_property": ["HSE06 single point with band energies, 2 runs (9 atoms, 3×3×3 k-mesh, bands at 5 k-points, spin-polarised): 2.2 to 2.3 min each on 16 vCPUs (Intel Xeon).", "PBEsol+U single point, 2 runs (9 atoms, 12 k-points, spin-polarised): 11 to 15 s each on 4 vCPUs (Intel Xeon).", "PBEsol+U search for the lowest filling of the orbitals (9 atoms, 12 k-points, spin-polarised, light settings): 29 s on 4 vCPUs (Intel Xeon).", "r²SCAN+U single point with independent-particle optics, 2 runs (9 atoms, 150 k-points, spin-polarised): 2.3 min (1 k-point for the optics, 31 empty bands) and 46 min (66 empty bands, k·p interpolation between the k-points) on 4 vCPUs (Intel Xeon).", "Together these used 4.5 vCPU-hours."]}}